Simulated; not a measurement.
{"formula": "MgIn2Te2Se2", "space_group": "C2", "property": "Seebeck coefficient against doping and temperature", "of": {"carriers": "holes"}, "method": {"name": "Boltzmann equation at a constant relaxation time, on r²SCAN's bands with spin–orbit coupling and without rVV10", "program": "The DFT code and BoltzTraP2 26.3.1", "known_error": "In our only tests with gaps over 1 eV in r²SCAN, on three oxides and TiCoSb, whose gaps reach 2.2 eV, it fell short of all 14 measured coefficients, typically by a third."}, "notes": ["BoltzTraP2 interpolated the bands from 264 k-points that symmetry leaves distinct, and misses further points near the edges by about 1 meV.", "Each mass is that of one parabolic band with as many holes and the same conductivity or Seebeck coefficient.", "The values without an axis are for grains of all orientations side by side. In so low a symmetry the axes are the conductivity's principal ones, which are found anew at each doping and temperature.", "While one sign of carrier conducts, the coefficient depends on how the relaxation time changes with energy, and not on its length. The second set of values has scattering in proportion to the density of states, which in doped crystals missed measurements by more, nearly always falling short, and sometimes had the wrong sign.", "Doping only moves the Fermi level in the static crystal's bands, which is crude at 10²¹ per cm³. Phonon drag and polarons are left out, and whether the crystal can be so doped or so heated isn't calculated.", "The remaining notes are on the crystal's structure and ground state.", "The gap in r²SCAN+rVV10 is typically 20 to 30% too narrow, by our tests.", "With spin–orbit coupling a gap in r²SCAN+rVV10 is usually too narrow, so it needn't be nearer the real one than the gap without."], "structure": {"cell": {"a": 8.548, "b": 11.88, "c": 6.066, "beta": 133.76}, "sites": [["Mg", "2a", 0, 0, 0], ["In", "2a", 0, 0.5098, 0], ["In", "2b", 0, 0.2686, 0.5], ["Te", "4c", 0.225, 0.6492, 0.5089], ["Se", "4c", 0.2443, 0.8795, 0.9829]], "relaxed_in": "r²SCAN+rVV10", "starting_structure": "a calculated one, made by putting other elements into a structure from the Materials Project or the Crystallography Open Database and relaxing it with the learned potential PET-OMat"}, "values": {"net_doping_per_cm3": [1e+18, 1e+19, 1e+20, 1e+21], "seebeck_coefficient_microvolt_per_K": {"300 K": [445, 257, 116, 63], "600 K": [591, 396, 222, 101], "900 K": [674, 477, 288, 126]}, "seebeck_coefficient_with_scattering_by_density_of_states_microvolt_per_K": {"300 K": [354, 169, 40, 23], "600 K": [475, 280, 109, 38], "900 K": [554, 358, 174, 56]}, "seebeck_coefficient_by_axis_microvolt_per_K": {"best conducting": {"300 K": [446, 257, 115, 64], "600 K": [590, 395, 221, 100], "900 K": [672, 475, 286, 123]}, "second": {"300 K": [449, 262, 122, 51], "600 K": [591, 395, 218, 91], "900 K": [669, 472, 282, 122]}, "third": {"300 K": [424, 239, 113, 78], "600 K": [599, 406, 242, 129], "900 K": [706, 510, 323, 165]}}, "conductivity_over_relaxation_time_1e18_per_ohm_m_s": {"300 K": [0.062, 0.6, 4.8, 33], "600 K": [0.045, 0.45, 4.1, 31], "900 K": [0.036, 0.36, 3.5, 28]}, "conductivity_over_relaxation_time_by_axis_1e18_per_ohm_m_s": {"best conducting": {"300 K": [0.15, 1.4, 11, 78], "600 K": [0.11, 1.1, 9.7, 73], "900 K": [0.086, 0.85, 8.2, 65]}, "second": {"300 K": [0.028, 0.27, 2.2, 14], "600 K": [0.021, 0.21, 1.9, 13], "900 K": [0.016, 0.16, 1.6, 12]}, "third": {"300 K": [0.011, 0.11, 0.74, 6.5], "600 K": [0.0078, 0.077, 0.69, 6.5], "900 K": [0.0069, 0.068, 0.67, 6.4]}}, "undoped_seebeck_coefficient_microvolt_per_K": {"900 K": -394}, "undoped_seebeck_coefficient_with_scattering_by_density_of_states_microvolt_per_K": {"900 K": -782}, "undoped_seebeck_coefficient_by_axis_microvolt_per_K": {"best conducting": {"900 K": -72}, "second": {"900 K": -616}, "third": {"900 K": -790}}, "undoped_conductivity_over_relaxation_time_1e18_per_ohm_m_s": {"900 K": 0.00059}, "undoped_conductivity_over_relaxation_time_by_axis_1e18_per_ohm_m_s": {"best conducting": {"900 K": 0.00087}, "second": {"900 K": 0.00046}, "third": {"900 K": 0.00045}}, "undoped_carriers_of_each_sign_per_cm3": {"900 K": 4200000000000000.0}, "fermi_level_below_the_valence_band_top_eV": {"300 K": [-0.06, 0.0, 0.09, 0.26], "600 K": [-0.21, -0.09, 0.05, 0.24], "900 K": [-0.39, -0.21, -0.02, 0.22]}, "conductivity_mass_in_electron_masses": {"300 K": [0.45, 0.47, 0.59, 0.86], "600 K": [0.62, 0.63, 0.69, 0.92], "900 K": [0.77, 0.78, 0.81, 1.0]}, "seebeck_mass_in_electron_masses": {"300 K": [0.69, 0.72, 0.93, 2.2], "600 K": [1.1, 1.1, 1.2, 1.8], "900 K": [1.4, 1.4, 1.4, 1.6]}, "highest_power_factor_over_relaxation_time_1e10_W_per_m_K2_s": {"300 K": 14, "600 K": 33, "900 K": 47}, "doping_at_that_power_factor_per_cm3": {"300 K": 8e+20, "600 K": 7e+20, "900 K": 7e+20}, "seebeck_coefficient_at_that_power_factor_microvolt_per_K": {"300 K": 70, "600 K": 119, "900 K": 155}, "with_a_coefficient_of_at_least_100_microvolt_per_K": {"highest_power_factor_over_relaxation_time_1e10_W_per_m_K2_s": {"300 K": 6.9}, "doping_at_that_power_factor_per_cm3": {"300 K": 2e+20}, "seebeck_coefficient_at_that_power_factor_microvolt_per_K": {"300 K": 101}}, "gap_of_these_bands_eV": 1.44}, "ground_state": {"method": "r²SCAN+rVV10", "program": "dft", "energy_above_hull_meV_per_atom": 41, "magnetic_order": "none"}, "notes_on_the_results": {"notes": ["The bands have a gap of 1.44 eV, against a gap of 1.58 eV without spin–orbit coupling.", "Within 0.3 eV of their top, the valence bands have maxima at Γ (one valley), at the zone-boundary point k = (1, 0, −0.5) (one valley, 0.20 eV lower) and at Γ (one valley, 0.20 eV lower). Here k is in the reciprocal axes of the conventional cell. Valleys with a barrier of under 15 meV between them count as one.", "The undoped values hang on the gap, and the coefficient above all on the assumption that electrons and holes have the same relaxation time. At 900 K they hold only for a perfect crystal, since a real one's defects can outnumber so few carriers. At 300 and 600 K the gap is too wide for the sums to give them.", "The highest power factor is sought among the dopings of 10¹⁷ to 10²¹ per cm³ that give the coefficient the carriers' own sign, and leave the Fermi level within 0.5 eV of the gap. At 300 K its coefficient is under 100 μV/K in size, so the carriers' own conduction of heat would leave a poor thermoelectric."]}, "run_times": {"this_property": ["r²SCAN single point, 2 runs (7 atoms): 12 s (45 k-points) and 28 s (200 k-points) on 4 vCPUs (AMD EPYC).", "r²SCAN single point with band energies, 2 runs (7 atoms, 45 k-points): 16 s (bands at 20 k-points) and 34 s (bands at 109 k-points) on 4 vCPUs (AMD EPYC).", "r²SCAN+SOC single point with band energies, 3 runs (7 atoms, 45 k-points): from 24 s (bands at 63 k-points) to 42 s (bands at 97 k-points) on 16 vCPUs (Intel Xeon), summing to 97 s.", "BoltzTraP2, band interpolation and Boltzmann transport (7 atoms, 14 bands, 264 irreducible k-points): 8 s on 4 vCPUs (Intel Xeon).", "BoltzTraP2, band interpolation and search for valleys (7 atoms, 14 bands, 264 irreducible k-points): 3 s on 4 vCPUs (Intel Xeon).", "Together these used 33 vCPU-minutes."]}}